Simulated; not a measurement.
{"formula": "BaCuPaS4", "space_group": "P2_1/m", "property": "spin–orbit splittings at the band edges", "method": {"name": "r²SCAN with spin–orbit coupling", "program": "dft", "known_error": "In our tests on 11 semiconductors with no atom heavier than tellurium, r²SCAN's split-off energies were typically 5% under the measured ones (in Carrier and Wei, arXiv:cond-mat/0403409), while its gaps are usually too narrow, and its spin splittings have had only one test against measurement (Sakano et al., arXiv:1205.3005)."}, "notes": ["The bands, and so the gap, were made self-consistent with spin–orbit coupling, with no atom moved.", "The crystal has an inversion, which with time reversal keeps every level twofold, so no band's spins are split.", "Coordinates of k are in the reciprocal axes of the conventional cell.", "The remaining notes are on the crystal's structure and ground state.", "Few compounds of Pa have been made, so a missing competing phase is likelier than usual.", "r²SCAN puts Cu's and Ag's filled d levels too high, so such a compound's gap is typically 0.6 to 1.1 eV too narrow, and can close.", "With spin–orbit coupling a gap in r²SCAN is usually too narrow, so it needn't be nearer the real one than the gap without."], "values": {"r²SCAN_gap_without_the_coupling_eV": 0.82, "r²SCAN_gap_with_the_coupling_eV": 0.62, "valence_top_at": "near k = (0.31, 0, −0.48)", "conduction_bottom_at": "Γ", "valence_spin_splitting_meV": 0, "valence_spin_splitting_coefficient_α_eV_Å": 0, "conduction_spin_splitting_meV": 0, "conduction_spin_splitting_coefficient_α_eV_Å": 0}, "structure": {"cell": {"a": 6.252, "b": 6.472, "c": 8.526, "beta": 109.34}, "sites": [["Ba", "2e", 0.2457, 0.25, 0.0565], ["Cu", "2e", 0.7782, 0.25, 0.6736], ["Pa", "2e", 0.2347, 0.25, 0.5582], ["S", "2e", 0.5411, 0.25, 0.4122], ["S", "2e", 0.5802, 0.25, 0.8516], ["S", "4f", 0.0296, 0.5142, 0.709]], "relaxed_in": "r²SCAN", "starting_structure": "a calculated one from the Alexandria database"}, "ground_state": {"method": "r²SCAN", "program": "dft", "energy_above_hull_meV_per_atom": 0, "magnetic_order": "none"}, "notes_on_the_results": {"notes": ["Without the coupling, neither edge is a threefold level that lies clear of the other bands, so no split-off energy is given."]}, "run_times": {"this_property": ["r²SCAN+SOC single point with band energies (14 atoms, 54 k-points, with a search for the band edges over many further k-points): 45 s on 16 vCPUs (Intel Xeon)."]}}